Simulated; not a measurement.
{"formula": "Mg3AgZn8", "space_group": "R3m", "property": "orbital make-up of the electronic states", "method": {"name": "r²SCAN, with Löwdin's projections of the states", "program": "our DFT code", "known_error": "In our tests on 61 crystals, our DFT code and VASP agreed within 0.05 eV on a centre and 1 point on a share nine times in ten, but another choice of orbitals often changes a share by 10 to 60% of itself, and typically moves a centre by 0.1 eV, or by 0.3 for an early metal's d and 0.7 for a metal's p."}, "notes": ["Our DFT code projects the states on free atoms' orbitals, made orthogonal by Löwdin's method, and our own script averages over energy, so counts and shares are approximate.", "A shell's centre is the mean energy of the middle 80% of its filled states, over all its element's atoms, and its marks are the means around their 10% and 90% points. Its count includes its share of the bonds, so a formally empty shell has one too.", "In our tests against measurement (in arXiv:1505.05245 and arXiv:2007.11150), r²SCAN put the d states of Zn and Cd 1.6 to 3.2 eV too high.", "Energies are from the Fermi level, and states are counted down to −12 eV, or −17 for Zn 3d. A shell may have gaps between its marks, so its centre is a mean and needn't be a level. Weight in a distant band can pull a mark far out, and the centre too.", "Densities of states are of both spins, and are converged to about 5%, except beside narrow peaks and in dips. Those at the Fermi level are averaged over about 0.1 eV, so beside a steep edge they take in its tail."], "caution": "Some of these results are doubtful; see the notes after them.", "structure": {"cell": {"a": 5.109, "c": 25.036}, "sites": [["Mg", "3a", 0, 0, 0], ["Mg", "3a", 0, 0, 0.1261], ["Mg", "3a", 0, 0, 0.5038], ["Ag", "3a", 0, 0, 0.6271], ["Zn", "3a", 0, 0, 0.3141], ["Zn", "3a", 0, 0, 0.8142], ["Zn", "9b", 0.1667, 0.8333, 0.3972], ["Zn", "9b", 0.1667, 0.8333, 0.8978]], "relaxed_in": "r²SCAN", "starting_structure": "a calculated one from the Alexandria database"}, "values": {"filled_shells": {"Ag 4d": {"electrons_per_atom": 9.9, "centre_eV": -5.26, "lower_mark_eV": -6.1, "upper_mark_eV": -4.5}, "Zn 3d": {"electrons_per_atom": 10.0, "centre_eV": -8.07, "lower_mark_eV": -8.7, "upper_mark_eV": -7.5}}, "states_at_the_fermi_level_per_eV_per_atom": 0.22, "mean_states_per_eV_per_atom_in_ranges_from_the_fermi_level": {"−1.5 to 0 eV": 0.25, "−0.3 to 0 eV": 0.23, "0 to 0.3 eV": 0.21, "0 to 1.5 eV": 0.25}, "shares_at_the_fermi_level_percent": {"Zn 3d": 2, "Ag 4d": 1, "the rest": 97}, "states_at_the_fermi_level_per_eV_per_atom_of_its_element": {"Ag 4d": 0.038, "Zn 3d": 0.006}}, "ground_state": {"method": "r²SCAN", "program": "our DFT code", "energy_above_hull_meV_per_atom": 2, "magnetic_order": "none"}, "notes_on_the_results": {"notes": ["Within 1.5 eV of the Fermi level the density of states, per eV and atom and averaged over about 0.1 eV, is highest (0.33) at the lower end of that range. Within 1.5 eV of the Fermi level it is lowest (0.15) at +0.40 eV.", "The rest of the states lies in shells that aren't named, such as most elements' outer s, or in no orbital, as between the atoms. At the Fermi level it is so large that the named shells are a poor description. Most metals' empty p shells aren't projected on, so their neighbours' counts and shares take in part of that weight."]}, "run_times": {"this_property": ["Our DFT code, r²SCAN single point with density of states (12 atoms, 8×8×8 k-mesh, 15×15×15 k-mesh for the density of states): 61 s on 16 vCPUs (Intel Xeon)."]}}